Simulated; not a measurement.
{"formula": "NaCrSi2O6", "space_group": "C2/c", "property": "relaxed structure and ground state", "method": {"name": "r²SCAN", "program": "VASP 6.6.1", "in_general": "The crystal is relaxed with density functional theory in VASP, a plane-wave PAW code, using r²SCAN, a meta-GGA functional, with spin. DFT starts from a learned potential's guess (PET-MAD or PET-OMat) where that lies near the starting structure, and from the starting structure too where the guess goes far. A few collinear magnetic orders are tried wherever a moment survives, and the relaxation keeps the starting symmetry unless such an order lowers it. All this is at 0 K, for perfectly ordered crystals, without zero-point energy, spin–orbit coupling, a Hubbard U or long-range dispersion forces. VASP gives the energies, forces and stresses, and our own optimiser moves the atoms and the cell, with the stress corrected for the finite cutoff."}, "caution": "Some of these results are doubtful; see the notes after them.", "structure": {"cell": {"a": 9.589, "b": 8.705, "c": 5.277, "beta": 107.7}, "sites": [["Na", "4e", 0, 0.2009, 0.25], ["Cr", "4e", 0, 0.5924, 0.25], ["Si", "8f", 0.2072, 0.0916, 0.7648], ["O", "8f", 0.1139, 0.42, 0.1375], ["O", "8f", 0.1392, 0.2592, 0.6944], ["O", "8f", 0.1464, 0.0096, 0.9895]], "relaxed_in": "r²SCAN", "starting_structure": "a measured one from the Crystallography Open Database", "before_relaxation": {"space_group": "C2/c", "cell": {"a": 9.572, "b": 8.709, "c": 5.268, "beta": 107.5}, "sites": [["Na", "4e", 0, 0.2001, 0.25], ["Cr", "4e", 0, 0.5923, 0.25], ["Si", "8f", 0.2074, 0.0918, 0.7657], ["O", "8f", 0.1137, 0.4216, 0.1366], ["O", "8f", 0.1395, 0.2589, 0.6967], ["O", "8f", 0.1471, 0.0095, 0.9908]]}}, "values": {"volume_Å3_per_atom": 10.49, "density_g_per_cm3": 3.6, "formation_energy_eV_per_atom": -2.781, "cohesive_energy_eV_per_atom": 5.85, "band_gap_eV": 2.94, "least_direct_gap_eV": 3.0, "magnetic_order": "ferromagnetic", "net_spin_moment_μB_per_formula_unit": 3.0, "largest_atomic_spin_moment_μB": 2.4}, "measured": ["Measured at an unlisted temperature: a = 9.572 Å, b = 8.709 Å, c = 5.268 Å and β = 107.50° (Origlieri et al., American Mineralogist 88, 1025, 2003; COD 9003044). The relaxed volume is 0.2% larger. In the measured cell, the relaxed fractional coordinates put every atom within 0.02 Å of its measured place."], "notes_on_the_results": {"notes": ["Relaxed NaCrSi₂O₆: space group C2/c, 20 atoms in the primitive cell, 10.49 Å³ per atom, 3.60 g/cm³", "Neighbours: Na has 8 O (6 at 2.36 to 2.42 and 2 at 2.79 Å). Cr has 6 O (2 at 1.94, 2 at 2.01 and 2 at 2.05 Å) [CrO₆ octahedron, angles 81 to 97°]. Si has 4 O (1 at 1.59, 2 at 1.64 and 1 at 1.65 Å) [SiO₄ tetrahedron, angles 106 to 116°]. O1 has 1 Si at 1.64 Å, 2 Cr at 2.01 and 2.05 Å and 1 Na at 2.36 Å. O2 has 1 Si at 1.59 Å, 1 Cr at 1.94 Å (Si–O–Cr 145°) and 1 Na at 2.37 Å. O3 has 2 Si at 1.64 and 1.65 Å (140° apart) and 2 Na at 2.42 and 2.79 Å. The shortest Na–Si distance is 2.99 Å, Si–Si 3.08 Å, Cr–Cr 3.09 Å, Cr–Si 3.17 Å and Na–Cr 3.19 Å.", "Formation energy: −2.781 eV per atom, from bcc Na (space group Im-3m), antiferromagnetic bcc Cr (space group Im-3m), Si (space group Fd-3m) and O₂ molecules.", "Magnetism: undecided, since the lowest states are too close to rank with confidence. The results here are for one of them, which is ferromagnetic, with a net moment of 3.00 μB per formula unit (μ₀M = 0.333 T). The moments within atomic spheres, whose radii are about 0.4 of each atom's shortest bond and so grow with it, are Cr 2.40 μB.", "This is the lowest state found from 11 collinear starts. On the structure relaxed from parallel spins, rougher runs with fewer k-points give the states these energies in meV per Cr, by the share of Cr–Cr pairs that are opposed: none at 3.09 Å and all at 5.46 Å, −1.6; half at 3.09 Å and half at 5.46 Å, −1.6; none at 3.09 Å and half at 5.46 Å, −0.7; all at 3.09 Å and none at 5.46 Å, −0.6; parallel, 0. The differences below zero are too small for those runs to tell, and weren't followed up. In the rougher runs, an opposed order at −0.6 meV per Cr has a gap in r²SCAN that is 0.36 eV wider than parallel spins'. The list leaves out further states, from −0.4 up.", "Band gap (r²SCAN): 2.94 eV, indirect, from the zone-boundary point k = (0.5, 0.5, 0) to a point near k = (0.05, 0, −0.45). Both edges belong to the majority spin. The least direct gap within one spin is 3.00 eV, at a point near k = (0.05, 0, −0.45). Here k is in the reciprocal axes of the conventional cell."]}, "run_times": {"this_calculation": ["VASP, r²SCAN single point, 7 runs (20 atoms, light settings): from 4.6 min (24 k-points) to 7.9 min (24 k-points, spin-polarised) on 4 vCPUs (AMD EPYC), summing to 50 min.", "VASP, r²SCAN single point, 12 runs (spin-polarised): from 4.3 min (40 atoms, 12 k-points, light settings) to 72 min (40 atoms, 48 k-points) on 16 vCPUs, summing to 2.7 h.", "The learned potential PET-OMat, finite-difference Hessian to precondition DFT's relaxation, 2 runs (20 atoms): 8 to 11 s each on 4 vCPUs (AMD EPYC).", "VASP, r²SCAN relaxation, 2 runs (20 atoms, spin-polarised): 13 min (96 k-points, 2 steps) and 15 min (30 k-points, 4 steps) on 16 vCPUs (AMD EPYC).", "VASP, r²SCAN single point with band energies (20 atoms, 96 k-points, bands at 221 k-points, spin-polarised): 31 min on 16 vCPUs (AMD EPYC).", "Together these used 62 vCPU-hours."]}}